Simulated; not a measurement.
{"formula": "ZrRh3", "space_group": "Pm-3m", "property": "sound speeds, the Debye temperature, and rough estimates of the thermal conductivity", "method": {"name": "Christoffel's equation for sound, starting from the crystal as relaxed in vdW-DF3-opt2", "program": "VASP 6.6.1", "run_in": "vdW-DF3-opt2", "by_quantity": ["Debye temperature, longitudinal speed of sound, transverse speed of sound: vdW-DF3-opt2, from the elastic constants"], "in_general": "The elastic constants, from strained cells in the ground state's own method, give the speeds and the Debye temperature. Cahill's model gives the conductivity of a glass, and Slack's formula a rough one for the crystal, with no scattering calculated and the anharmonicity guessed from Poisson's ratio. In our test on 51 measured crystals, with r²SCAN's elastic constants, Slack's was typically off by a factor of 2.6, either way. The ground state's own program gives the stresses. Our own scripts fit the elastic constants to them, and apply the published formulas."}, "structure": {"cell": {"a": 3.929}, "sites": [["Zr", "1a", 0, 0, 0], ["Rh", "3c", 0, 0.5, 0.5]], "relaxed_in": "vdW-DF3-opt2", "starting_structure": "a measured one from the Crystallography Open Database"}, "values": {"longitudinal_sound_speed_of_a_polycrystal_in_km/s": 5.94, "shear_sound_speed_of_a_polycrystal_in_km/s": 3.3, "Debye_mean_of_the_sound_speeds_in_km/s": 3.66, "highest_sound_speed_in_any_direction_in_km/s": 6.26, "lowest_sound_speed_in_any_direction_in_km/s": 2.77, "acoustic_impedance_of_a_polycrystal_in_MRayl": 65.1, "Debye_temperature_from_the_elastic_constants_in_K": 440, "least_lattice_thermal_conductivity_at_300_K_by_Cahill's_model_in_W/(m_K)": 0.99, "lattice_thermal_conductivity_at_300_K_by_Slack's_formula_in_W/(m_K)": null}, "notes_on_the_results": {"notes": ["Sound, from the elastic constants by VASP's vdW-DF3-opt2: in a polycrystal 5.94 km/s lengthwise and 3.30 in shear, from a bulk modulus of 227 GPa, a shear modulus of 120 GPa and a density of 10.95 g/cm³. Its acoustic impedance is 65.1 MRayl.", "The three waves' speeds in km/s are 5.56, 3.72 and 3.72 along a. Over all directions they range from 2.77 to 6.26.", "Debye temperature: 440 K, from a mean speed of 3.66 km/s, which is over the single crystal's directions and weights the slowest waves most.", "Cahill's model gives 0.99 W/(m K) at 300 K for the conductivity that its lattice would have as a glass, which is roughly the least that it could have.", "In vdW-DF3-opt2 it is a metal, whose electrons carry and scatter heat, so Slack's estimate is left out."]}, "run_times": {"this_calculation": ["The learned potential PET-OMat, finite-difference Hessian to precondition DFT's relaxation, 2 runs (4 atoms): 1 s each on 4 vCPUs (Intel Xeon).", "VASP, vdW-DF3-opt2 relaxation in a fixed cell for the elastic constants, 2 runs (4 atoms, 19×19×19 k-mesh, 1 step): 5.9 to 7.9 min each on 16 vCPUs.", "Together these used 3.7 vCPU-hours."]}}